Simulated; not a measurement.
{"formula": "ZrCr6Ge6", "space_group": "Amm2", "property": "magnetic moments under pressure", "method": {"name": "r²SCAN, from cells of slightly less and more volume with the shape and atoms relaxed, at 0 K", "program": "dft", "known_error": "In our tests of r²SCAN on three strongly magnetic metals, the net moment's fall with pressure was within 12% of the measured one in two of them, but three times too small in YFe₂, and in 29 crystals whose d ln m/d ln V was 1 or more, another meta-GGA found no magnetic order in half, and typically differed by a factor of two in the rest."}, "notes": ["r²SCAN can give V, Cr or Mn moments that are too large, or that the real metal lacks, and may then make it far too soft. In one test, on ten metals in which a third or more of the atoms were of those elements and had at least 1 μB, three bulk moduli were 24 to 43% below the measured ones, and the rest within 18%.", "The remaining notes are on the crystal's structure and ground state.", "r²SCAN puts the magnetic metals Cr, Fe and Co too low in energy beside many of their compounds, so one that has been made can seem unstable, most of all where that element is among its competing phases.", "r²SCAN can give a metal moments that are too large, or that the real one lacks, and can choose the wrong order.", "r²SCAN's large moments on Cr made several metals' volumes over 5% too large in our tests."], "caution": "The crystal's structure or ground state is in some doubt; see the notes after the results.", "values": {"log_moment_slope_with_log_volume": 2.24, "hydrostatic_bulk_modulus_GPa": 85.4}, "structure": {"cell": {"a": 8.27, "b": 9.173, "c": 5.178}, "sites": [["Zr", "2a", 0, 0, 0], ["Cr", "4c", 0.2486, 0, 0.4866], ["Cr", "8f", 0.251, 0.2435, 0.2685], ["Ge", "4c", 0.3415, 0, 0.9853], ["Ge", "4d", 0, 0.1645, 0.5151], ["Ge", "4e", 0.5, 0.1612, 0.5193]], "relaxed_in": "r²SCAN", "starting_structure": "a calculated one, made by putting other elements into a structure from the Materials Project or the Crystallography Open Database and relaxing it with the learned potential PET-OMat"}, "ground_state": {"method": "r²SCAN", "program": "dft", "energy_above_hull_meV_per_atom": 6, "magnetic_order": "antiferromagnetic"}, "notes_on_the_results": {"notes": ["With 2% less and more volume (steps of 0.02 in ln V), and the shape and atoms relaxed, in the same magnetic order, the pressure changes by +1.79 and −1.63 GPa, which is a bulk modulus of 85.4 GPa. Each 1% of volume changes a by 0.20%, b by 0.42% and c by 0.38%.", "The integral of the spin density's size, which is 1.40 μB per atom, changes by −4.62% when squeezed and by +4.34% when stretched, so d ln m/d ln V is 2.24.", "The remaining notes are on the crystal's structure and ground state.", "The crystal's relaxation began in space group P6/mmm with 13 atoms in the primitive cell, and didn't keep that symmetry.", "A non-collinear magnetic order, of which none was calculated, is likely to be lower."]}, "run_times": {"this_property": ["r²SCAN relaxation in a fixed cell, 6 runs (26 atoms, 224 k-points, spin-polarised): from 90 s to 5.0 min (both of those: 4 steps) on 16 vCPUs, summing to 18 min."]}}